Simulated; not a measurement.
{"formula": "ZrTiS4", "space_group": "C2/m", "property": "lattice thermal conductivity", "of": {"temperature_K": 300}, "method": {"name": "the phonons' Boltzmann equation with three-phonon, four-phonon and isotope scattering, and wave-like tunnelling between branches, on forces from r²SCAN+rVV10", "program": "The DFT code, phono3py 4.13 and FourPhonon 1.3, with our own scripts for the force constants", "known_error": "In our tests near 300 K, some in PBEsol, crystals that were too anharmonic for this method or had imaginary modes came out at 0.3 to 4 times the measured value."}, "notes": ["Zr and Ti are ordered here on sites with like surroundings, over which a real sample may mix them at random. The conductivity is the ordered model's. Scattering by disorder is left out, so the disordered alloy's may be several times lower, above all where it mixes unlike masses.", "An element's sites are numbered in the order in which the structure lists them.", "Wavevectors q are in the reciprocal axes of the conventional cell."], "caution": "Some of these results are doubtful; see the notes after them.", "structure": {"cell": {"a": 13.111, "b": 3.549, "c": 6.15, "beta": 117.79}, "sites": [["Zr", "2a", 0, 0, 0], ["Ti", "2d", 0, 0.5, 0.5], ["S", "4i", 0.121, 0, 0.7741], ["S", "4i", 0.3758, 0, 0.6961]], "relaxed_in": "r²SCAN+rVV10", "starting_structure": "a calculated one from the Alexandria database"}, "values": {"conductivity_W_per_m_K": null}, "ground_state": {"method": "r²SCAN+rVV10", "program": "dft", "energy_above_hull_meV_per_atom": 24, "magnetic_order": "none"}, "notes_on_the_results": {"notes": ["The conductivity isn't settled, since at 300 K the calculated widths of its phonons are on average 8.5% of their frequencies, and we trust this perturbation theory only up to 8%. The fitted force constants give no imaginary phonon.", "The solution itself came to 3.89 W/(m K), as a mean over directions. That and the figures below may be far off, and count as no values. In our tests, crystals that were too anharmonic mostly came out at 0.4 to 0.9 times their measured conductivities, but CuI at 4 times. The force constants were fitted to the forces in 244 randomly displaced supercells, with Born charges found by perturbation theory with r²SCAN.", "By direction, the solution came to 2.23 W/(m K) along a, 5.85 along b and 4.17 along c, and its principal values are 1.67, 4.17 and 5.85. The lowest lies along the normal to b and c. Across weak bonds the value is the least sure: in three layered crystals, other random supercells moved it by 11 to 24%, and the ratio of the best direction to the worst by up to 37%.", "The heat capacity is 1.76 MJ/(m³ K). In displacements as large as classical thermal motion's, the cubic forces are 18% of the harmonic ones. The strongest bonds set that figure, which says little of a loosely held atom. Over all the modes, most of which carry little heat, the phonons' widths are on average 8.5% of their frequencies. Four-phonon collisions make 17% of the scattering of those that carry the heat.", "Half of the heat is carried by phonons below 45 cm⁻¹, and nine tenths below 141, in a spectrum that reaches 374. Half is carried by free paths of over 48 nm, in modes that hold 0.73% of the heat capacity. Half is carried by phonons that are faster than 3.6 km/s, and half by those that live longer than 14 ps. These medians follow whichever modes still carry the heat, so more scattering can raise them. Those figures are of the mean over directions. In the worst one, half of the heat is carried by modes that hold 0.09% of the heat capacity, and the carriers' velocities have a median component that way of 2.2 km/s, and their lifetimes a median of 32 ps. In the best, those are 0.55%, 3.5 km/s and 8.9 ps.", "By frequency, in steps of 20 cm⁻¹ from zero, the shares of the heat are 9, 31, 22, 10, 9, 5, 4, 3 and 2%, with 4% above 180. By branch, counted from the lowest at each wavevector, the first 6 carry 23, 21, 31, 13, 7 and 1%, and the other 12 together 4%.", "These are the 8 modes with the largest shares of the heat on this mesh of 2,090 wavevectors, each with its number of equivalent wavevectors, its frequency, speed and lifetime, and their joint share: branch 3 at q = (0, 0, 1/11), ×2, 32 cm⁻¹, 6.4 km/s, 44 ps, 2.9%; branch 3 at q = (1/5, 1/19, 0), ×4, 34 cm⁻¹, 6.0 km/s, 28 ps, 2.7%; branch 3 at q = (1/5, 0, −1/11), ×2, 33 cm⁻¹, 6.3 km/s, 35 ps, 2.4%; branch 2 at q = (0, 1/19, 0), ×2, 20 cm⁻¹, 3.9 km/s, 96 ps, 2.2%; branch 3 at q = (0, 1/19, 1/11), ×4, 45 cm⁻¹, 6.2 km/s, 17 ps, 1.8%; branch 3 at q = (0, 1/19, 0), ×2, 32 cm⁻¹, 6.3 km/s, 29 ps, 1.7%; branch 2 at q = (1/5, 1/19, 0), ×4, 22 cm⁻¹, 3.3 km/s, 57 ps, 1.7%; branch 3 at q = (1/5, 1/19, −1/11), ×4, 45 cm⁻¹, 6.2 km/s, 17 ps, 1.7%. The modes nearest Γ also stand for the longer waves that the mesh misses, so their shares, and those of the lowest frequencies, depend on the mesh. The four-phonon rates are sampled at random, so the lifetime and share of a mode that is scattered mostly that way can be far off.", "It would be 28% higher without four-phonon scattering, the same with one isotope of each element, and 1% lower by relaxation times, which treat every collision as resisting the flow. Tunnelling between modes gives 8% of it, or 0.30 W/(m K), which is left out of the shares of the heat above. Our own correction for the longest sound waves, which phono3py's mesh samples poorly, gives 11% of the conductivity. In grains of 100 nm, whose walls scatter every phonon, it is 2.62 W/(m K), or 67% as much. That includes 0.30 W/(m K) of tunnelling, which was calculated again with the walls' scattering added to the modes' widths. Of the heat in those grains, tunnelling aside, half is carried below 64 cm⁻¹ and nine tenths below 163, and the lowest three branches carry 63%. With tunnelling, the conductivity within such a grain is 1.30 W/(m K) along a, 4.12 along b and 2.82 along c. Tunnelling isn't calculated again for the mean values without four-phonon scattering and with one isotope of each element, but is held at 0.30 W/(m K).", "By the fitted force constants, the lowest optical mode at Γ is 49 cm⁻¹, moving the atoms mostly along b, with 76% of its kinetic energy on Ti and 21% on S (20% on S1); and the lowest mode of the waves that double the cell, at the zone-boundary point q = (1, 0, 0), is 30 cm⁻¹, moving the atoms mostly along b, with 39% of its kinetic energy on Ti, 32% on S (20% on S2 and 12% on S1) and 30% on Zr. Under 40 cm⁻¹ the fit can be off by tens of cm⁻¹, and can hide a weak instability. A mode can be low because its atoms are heavy, so these shares needn't show which atom is held most loosely.", "At 300 K its phonons are strongly damped. Heat then also shifts their frequencies, which is left out, and can change the value by a third or more.", "A separate calculation of its harmonic spectrum, by frozen waves, found no imaginary mode at its own wavevectors.", "The remaining notes are on the crystal's structure and ground state.", "At its size, the gap in r²SCAN+rVV10 is typically 20 to 40% too narrow, by our tests, and can be under half the real one."]}, "run_times": {"this_property": ["Drawing of randomly displaced supercells: 1 s on 4 vCPUs (AMD EPYC).", "r²SCAN+rVV10 single point, 140 runs: from 7 s (18 atoms, 15 k-points) to 25 s (30 atoms, 9 k-points) on 4 vCPUs (Intel Xeon), summing to 33 min.", "r²SCAN+rVV10 single point, 108 runs: from 5 s to 31 s (both of those: 30 atoms, 12 k-points) on 16 vCPUs, summing to 17 min.", "r²SCAN DFPT permittivity and Born charges with their ground state (6 atoms, 288 k-points, 1,296-point k-mesh for the density and further k-points of its own for the field's response): 52 s on 16 vCPUs (AMD EPYC).", "phono3py and FourPhonon, phonon Boltzmann transport with three-phonon scattering and randomly sampled four-phonon processes, after a fit of force constants to given forces (6 atoms, 2,090 three-phonon q-points): 6.7 min on 16 vCPUs (AMD EPYC).", "Together these used 8.7 vCPU-hours."]}}